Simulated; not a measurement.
{"material": "W on AlP(001)", "family": "semiconductors under one contact", "design": {"semiconductor": "AlP", "face": "(001)", "contact": "W"}, "name": "W on AlP(001)", "semiconductor": "AlP", "semiconductor_face": "(001)", "contact": "W", "contact_structure": "bcc", "contact_space_group": "Im-3m", "spin": "none, so any magnetic order is left out", "terminating_element": null, "segregated_element": null, "method": "Periodic cells of alternating semiconductor and contact, each with two interfaces and its own orientation of the contact, which takes the strain. The learned potential PET-MAD chose each cell's endings and arrangement. Our DFT code then relaxed all but the semiconductor's middle in r²SCAN (PAW, 480 eV). A barrier joins r²SCAN's Fermi level to the bulk's HSE06 band edges through the electrostatic potential in that middle, with spin–orbit coupling in the valence edge. It and the interface energy are means of the cell's two interfaces. The interface energy is against the bulk semiconductor and the strained contact, whose strain energy is the learned potential's, at the chemical potentials given, which are in the middle of any range that is left free, and against the pure element for any added atoms. That with no reservoir has each cell at the potentials that favour it least, of those that the two crystals allow. A relaxation has settled once its forces are under 0.12 eV/Å and the next step promises under 0.03 eV, or once they are under 0.35 eV/Å and two steps have gained under 0.03 eV.", "check_against_measurements": {"summary": "The calculated electron barriers were compared with 84 published values, for cleanly laid metals and a few silicides on 16 semiconductors, and their difference between two semiconductors under one contact was 0.42 eV off (root mean square), or 0.38 eV without two partly finished cases. Diamond, SiC, GaN and ZnO were then set aside, as their barriers had been 0.6 to 1.2 eV off in separate checks of changing the contact, and on the other eleven it was 0.30 eV off, against 0.58 eV for predicting none, with barriers that were 0.16 eV too low on average, and nearly 0.4 eV on ZnS, ZnTe and CdTe. The difference between two contacts on one III–V crystal was worse than predicting none, and so was that between two nitrides or other such compounds on Si or Ge. On Ge, counting a later comparison, six of the seven contacts that were calculated under 0.35 eV measure 0.49 to 0.60. The ordered alloys, InAs, GaSb, AlSb, AlP, BP, BAs, BeTe, CdSe, the polar faces of CdS, compound contacts on any of these but Si and Ge, hole barriers, interface energies and the effect of changing the face are unchecked.", "properties": {"electron barrier": {"bar": "missed, with an error in a change of 0.42 eV, against a bar of 0.40 and 1.50 for predicting no change, once two partly finished cases are counted", "least_change_taken_as_resolved": "0.45 eV"}}, "failed": {"a barrier's change between two contacts on one III–V crystal": "an error in a change of 0.22 eV, against a bar of 0.40 and 0.17 for predicting no change", "a barrier's change between two nitrides or other such compounds on Si or Ge": "an error in a change of 0.36 eV, against a bar of 0.40 and 0.26 for predicting no change"}}, "notes": ["every interface is clean and at 0 K; the search lets the outer 3 to 4 Å of each crystal mix, which for a reactive metal can take up most or all of the contact, as that may be only 11 Å thick", "the search is short and can miss the lowest arrangement, and the barriers have no image lowering or band bending", "the k-mesh is shifted to leave out the zone's centre, so states at a band's very edge aren't sampled; a negative barrier means that the Fermi level lies in the band, and its size is rough", "VASP supplied the band edges' small steps from the k-mesh to the true extrema, and the spin–orbit shift"], "caution": "Some of these results are doubtful; see the notes after them.", "electron_barrier_eV": 0.58, "hole_barrier_eV": 1.68, "hse06_band_gap_eV": 2.26, "interface_energy_J_per_m2": 2.04, "interface_energy_with_no_reservoir_J_per_m2": 2.37, "values_are": "means over the cells", "cells_without_a_result": 0, "barrier_standard_error_eV": 0.08, "barrier_standard_error_is": "from the difference between a cell's two interfaces", "chemical_potentials_against_the_elements_eV": {"Al": -0.75, "P": -0.75, "W": 0.0}, "cells": [{"contact_face": "(110)", "contact_strains_percent": [5.7, -0.3], "area_angstrom2": 44.9, "formula": "Al24P27W42", "electron_barrier_eV": 0.52, "hole_barrier_eV": 1.74, "interface_energy_J_per_m2": 1.8, "rough_electron_barriers_at_the_semiconductors_upper_and_lower_faces_from_the_field_in_its_middle_eV": [0.61, 0.43], "k_mesh": [6, 4, 1], "largest_force_eV_per_angstrom": 0.06, "relaxation_settled": true, "thickest_mixed_layer_angstrom": 0.0, "contact_atoms": 42, "contact_atoms_over_3.6_angstrom_from_the_semiconductors": 30, "structure_from_the_learned_potential": {"lattice_angstrom": [[3.869, 3.869, 0.0], [-7.738, 3.869, 0.0], [2.579, -1.295, 38.423]], "species": ["W", "W", "W", "W", "W", "W", "W", "W", "W", "W", "W", "W", "P", "P", "P", "Al", "Al", "Al", "P", "P", "P", "Al", "Al", "Al", "P", "P", "P", "Al", "Al", "Al", "P", "P", "P", "Al", "Al", "Al", "P", "P", "P", "Al", "Al", "Al", "P", "P", "P", "Al", "Al", "Al", "P", "P", "P", "Al", "Al", "Al", "P", "P", "P", "Al", "Al", "Al", "P", "P", "P", "W", "W", "W", "W", "W", "W", "W", "W", "W", "W", "W", "W", "W", "W", "W", "W", "W", "W", "W", "W", "W", "W", "W", "W", "W", "W", "W", "W", "W", "W"], "cartesian_positions_angstrom": [[-3.875, 5.805, -14.176], [-3.247, 2.537, -14.186], [-0.634, 1.335, -14.187], [1.315, 3.208, -14.167], [-1.325, 4.532, -14.168], [-5.809, 3.87, -14.114], [-0.974, 2.913, -12.047], [0.96, 4.825, -12.05], [3.52, 3.668, -11.986], [-3.526, 4.076, -11.985], [-1.711, 6.059, -11.929], [-6.03, 5.552, -11.932], [-3.872, 5.808, -10.302], [-0.074, 1.518, -10.21], [-3.79, 2.355, -10.209], [-5.828, 5.764, -8.894], [-1.91, 5.845, -8.898], [-1.931, 1.935, -8.836], [-1.9, 3.903, -7.538], [1.903, 3.838, -7.538], [-5.805, 3.869, -7.509], [-3.856, 3.872, -6.152], [-0.013, -0.002, -6.15], [0.001, 3.87, -6.13], [-3.869, 5.804, -4.788], [0.0, 1.935, -4.788], [0.0, 5.804, -4.788], [-1.935, 1.935, -3.42], [-1.935, 5.804, -3.42], [-5.804, 5.804, -3.42], [-1.935, 3.869, -2.052], [-5.804, 3.869, -2.052], [1.935, 3.869, -2.052], [0.0, 0.0, -0.684], [0.0, 3.869, -0.684], [-3.869, 3.869, -0.684], [0.0, 1.935, 0.684], [0.0, 5.804, 0.684], [-3.869, 5.804, 0.684], [-1.935, 5.804, 2.052], [1.935, 1.935, 2.052], [-1.935, 1.935, 2.052], [-5.804, 3.869, 3.42], [1.935, 3.869, 3.42], [-1.935, 3.869, 3.42], [0.0, 3.869, 4.788], [-3.869, 3.869, 4.788], [0.0, 0.0, 4.788], [0.038, 5.808, 6.159], [-3.87, 5.803, 6.18], [-0.038, 1.93, 6.158], [-1.89, 5.791, 7.496], [1.889, 1.948, 7.496], [-1.934, 1.934, 7.584], [-5.805, 3.868, 8.839], [-1.825, 3.905, 8.938], [1.826, 3.832, 8.938], [-3.827, 4.019, 10.105], [-3.911, 7.585, 10.109], [0.001, 3.867, 10.521], [-4.029, 2.2, 11.518], [0.158, 1.668, 11.519], [-3.876, 5.8, 11.692], [3.511, 3.768, 13.278], [-3.522, 3.967, 13.281], [-1.788, 6.04, 13.301], [-5.954, 5.559, 13.304], [0.942, 4.812, 13.31], [-0.955, 2.915, 13.312], [-5.809, 3.863, 15.438], [-1.318, 4.509, 15.476], [1.309, 3.219, 15.475], [-3.245, 2.535, 15.482], [-0.635, 1.324, 15.482], [-3.873, 5.798, 15.47], [3.55, 3.54, 17.667], [-1.62, 6.12, 17.664], [0.963, 4.827, 17.675], [1.61, 1.608, 17.663], [-3.561, 4.187, 17.667], [-0.976, 2.899, 17.675], [-3.873, 5.798, 19.866], [-1.298, 4.508, 19.869], [1.285, 3.22, 19.866], [-5.807, 3.864, 19.865], [-3.233, 2.574, 19.869], [-0.65, 1.285, 19.867], [-3.55, 4.184, 22.07], [-0.984, 2.9, 22.067], [1.607, 1.611, 22.062], [-1.608, 6.119, 22.067], [0.958, 4.834, 22.07], [3.541, 3.54, 22.061]]}, "structure_relaxed_in_r2scan": {"lattice_angstrom": [[3.869, 3.869, 0.0], [-7.738, 3.869, 0.0], [2.573, -1.29, 38.408]], "species": ["W", "W", "W", "W", "W", "W", "W", "W", "W", "W", "W", "W", "P", "P", "P", "Al", "Al", "Al", "P", "P", "P", "Al", "Al", "Al", "P", "P", "P", "Al", "Al", "Al", "P", "P", "P", "Al", "Al", "Al", "P", "P", "P", "Al", "Al", "Al", "P", "P", "P", "Al", "Al", "Al", "P", "P", "P", "Al", "Al", "Al", "P", "P", "P", "Al", "Al", "Al", "P", "P", "P", "W", "W", "W", "W", "W", "W", "W", "W", "W", "W", "W", "W", "W", "W", "W", "W", "W", "W", "W", "W", "W", "W", "W", "W", "W", "W", "W", "W", "W", "W"], "cartesian_positions_angstrom": [[-3.869, 5.805, -14.195], [-3.241, 2.539, -14.18], [-0.632, 1.328, -14.179], [1.325, 3.21, -14.159], [-1.326, 4.526, -14.158], [-5.805, 3.869, -14.123], [-0.959, 2.924, -12.045], [0.953, 4.808, -12.041], [3.557, 3.652, -11.977], [-3.555, 4.091, -11.981], [-1.684, 6.053, -11.966], [-6.05, 5.561, -11.965], [-3.871, 5.805, -10.287], [-0.072, 1.522, -10.209], [-3.791, 2.356, -10.211], [-5.833, 5.769, -8.905], [-1.903, 5.838, -8.911], [-1.932, 1.938, -8.859], [-1.901, 3.896, -7.545], [1.902, 3.846, -7.546], [-5.803, 3.868, -7.507], [-3.852, 3.872, -6.163], [-0.016, -0.003, -6.164], [0.0, 3.87, -6.144], [-3.869, 5.804, -4.788], [0.0, 1.935, -4.788], [0.0, 5.804, -4.788], [-1.935, 1.935, -3.42], [-1.935, 5.804, -3.42], [-5.804, 5.804, -3.42], [-1.935, 3.869, -2.052], [-5.804, 3.869, -2.052], [1.935, 3.869, -2.052], [0.0, 0.0, -0.684], [0.0, 3.869, -0.684], [-3.869, 3.869, -0.684], [0.0, 1.935, 0.684], [0.0, 5.804, 0.684], [-3.869, 5.804, 0.684], [-1.935, 5.804, 2.052], [1.935, 1.935, 2.052], [-1.935, 1.935, 2.052], [-5.804, 3.869, 3.42], [1.935, 3.869, 3.42], [-1.935, 3.869, 3.42], [0.0, 3.869, 4.788], [-3.869, 3.869, 4.788], [0.0, 0.0, 4.788], [0.039, 5.808, 6.153], [-3.868, 5.803, 6.174], [-0.039, 1.93, 6.152], [-1.886, 5.784, 7.504], [1.887, 1.95, 7.501], [-1.934, 1.934, 7.595], [-5.804, 3.868, 8.832], [-1.816, 3.902, 8.944], [1.823, 3.832, 8.938], [-3.825, 4.021, 10.108], [-3.911, 7.577, 10.11], [0.01, 3.866, 10.563], [-4.035, 2.197, 11.494], [0.152, 1.663, 11.497], [-3.878, 5.797, 11.705], [3.516, 3.771, 13.259], [-3.53, 3.95, 13.256], [-1.773, 6.006, 13.304], [-5.978, 5.588, 13.308], [0.932, 4.812, 13.301], [-0.94, 2.917, 13.305], [-5.809, 3.867, 15.422], [-1.325, 4.506, 15.47], [1.309, 3.23, 15.472], [-3.248, 2.541, 15.476], [-0.635, 1.326, 15.479], [-3.875, 5.802, 15.481], [3.546, 3.548, 17.652], [-1.62, 6.124, 17.655], [0.958, 4.83, 17.666], [1.608, 1.609, 17.653], [-3.56, 4.189, 17.655], [-0.975, 2.899, 17.666], [-3.874, 5.795, 19.848], [-1.3, 4.516, 19.856], [1.283, 3.226, 19.854], [-5.816, 3.87, 19.848], [-3.23, 2.579, 19.861], [-0.648, 1.285, 19.851], [-3.558, 4.19, 22.048], [-0.977, 2.904, 22.054], [1.611, 1.606, 22.049], [-1.617, 6.123, 22.049], [0.963, 4.839, 22.048], [3.533, 3.547, 22.053]]}}, {"contact_face": "(211)", "contact_strains_percent": [1.8, -0.3], "area_angstrom2": 74.9, "formula": "Al40P45W62", "electron_barrier_eV": 0.52, "hole_barrier_eV": 1.74, "interface_energy_J_per_m2": 2.3, "rough_electron_barriers_at_the_semiconductors_upper_and_lower_faces_from_the_field_in_its_middle_eV": [0.7, 0.34], "depth_of_the_deepest_atom_whose_bonding_differs_from_the_bulks_angstrom": 3.9, "k_mesh": [6, 2, 1], "largest_force_eV_per_angstrom": 0.107, "relaxation_settled": true, "thickest_mixed_layer_angstrom": 0.2, "contact_atoms": 62, "contact_atoms_over_3.6_angstrom_from_the_semiconductors": 37, "structure_from_the_learned_potential": {"lattice_angstrom": [[3.869, 3.869, 0.0], [-11.608, 7.738, 0.0], [4.899, -4.676, 36.258]], "species": ["W", "W", "W", "W", "W", "W", "W", "W", "W", "W", "W", "W", "W", "W", "W", "W", "W", "W", "P", "P", "P", "W", "P", "P", "Al", "Al", "Al", "Al", "Al", "P", "P", "P", "P", "P", "Al", "Al", "Al", "Al", "Al", "P", "P", "P", "P", "P", "Al", "Al", "Al", "Al", "Al", "P", "P", "P", "P", "P", "Al", "Al", "Al", "Al", "Al", "P", "P", "P", "P", "P", "Al", "Al", "Al", "Al", "Al", "P", "P", "P", "P", "P", "Al", "Al", "Al", "Al", "Al", "P", "P", "P", "P", "P", "Al", "Al", "Al", "Al", "Al", "P", "P", "P", "P", "P", "Al", "Al", "Al", "Al", "Al", "P", "P", "W", "P", "P", "P", "W", "W", "W", "W", "W", "W", "W", "W", "W", "W", "W", "W", "W", "W", "W", "W", "W", "W", "W", "W", "W", "W", "W", "W", "W", "W", "W", "W", "W", "W", "W", "W", "W", "W", "W", "W", "W", "W", "W", "W", "W", "W"], "cartesian_positions_angstrom": [[-6.136, 7.266, -14.356], [-8.081, 5.329, -14.323], [2.251, 2.769, -14.25], [0.321, 0.831, -14.239], [-0.955, 5.984, -14.249], [-2.894, 4.053, -14.245], [-3.893, 6.35, -13.041], [-5.819, 4.4, -13.051], [-9.016, 7.542, -12.992], [-7.075, 9.484, -12.955], [1.251, 4.994, -12.83], [-0.676, 3.061, -12.803], [-0.242, 0.198, -11.772], [-6.724, 6.626, -11.84], [-4.839, 8.494, -11.801], [1.807, 2.058, -11.746], [-3.598, 3.672, -11.721], [-1.617, 5.427, -11.713], [-4.169, 5.877, -10.59], [0.496, 5.459, -10.48], [-7.623, 9.752, -10.489], [-2.511, 7.764, -10.542], [-0.189, 2.201, -10.37], [-7.868, 5.865, -9.852], [-1.666, 5.562, -9.11], [1.889, 1.968, -9.038], [-1.851, 1.903, -8.749], [-6.019, 9.701, -8.743], [-5.779, 5.913, -8.777], [-1.886, 7.636, -7.693], [-9.736, 7.839, -7.543], [1.979, 3.798, -7.513], [-1.922, 3.88, -7.495], [-5.821, 7.777, -7.411], [-11.608, 7.746, -6.12], [-3.804, 7.737, -6.17], [-7.808, 7.74, -6.129], [0.032, 3.862, -6.14], [-3.874, 3.87, -6.17], [0.0, 1.935, -4.788], [-7.738, 5.804, -4.788], [-7.738, 9.673, -4.788], [0.0, 5.804, -4.788], [-3.869, 5.804, -4.788], [-5.804, 9.673, -3.42], [-1.935, 5.804, -3.42], [-5.804, 5.804, -3.42], [-9.673, 9.673, -3.42], [-1.935, 1.935, -3.42], [-9.673, 7.738, -2.052], [-5.804, 3.869, -2.052], [-5.804, 7.738, -2.052], [1.935, 3.869, -2.052], [-1.935, 3.869, -2.052], [-3.869, 7.738, -0.684], [0.0, 3.869, -0.684], [-3.869, 3.869, -0.684], [-7.738, 7.738, -0.684], [0.0, 0.0, -0.684], [-7.738, 5.804, 0.684], [0.0, 5.804, 0.684], [-3.869, 5.804, 0.684], [-7.738, 9.673, 0.684], [0.0, 1.935, 0.684], [-1.935, 5.804, 2.052], [-9.673, 9.673, 2.052], [-1.935, 1.935, 2.052], [-5.804, 5.804, 2.052], [-5.804, 9.673, 2.052], [-5.804, 3.869, 3.42], [1.935, 3.869, 3.42], [-1.935, 3.869, 3.42], [-5.804, 7.738, 3.42], [-9.673, 7.738, 3.42], [0.0, 3.869, 4.788], [-7.738, 7.738, 4.788], [0.0, 0.0, 4.788], [-3.869, 3.869, 4.788], [-3.869, 7.738, 4.788], [-0.021, 5.799, 6.112], [-7.712, 9.669, 6.194], [0.032, 1.926, 6.172], [-3.903, 5.808, 6.16], [-7.749, 5.816, 6.188], [-1.959, 1.944, 7.44], [-1.943, 5.793, 7.463], [-5.826, 5.762, 7.566], [-9.634, 9.609, 7.576], [-5.789, 9.757, 7.615], [1.874, 3.883, 8.784], [-5.717, 7.748, 8.848], [-2.021, 3.873, 8.82], [-1.801, 7.641, 8.91], [-9.711, 7.781, 9.131], [-0.064, 3.847, 10.058], [-3.772, 7.572, 10.147], [-0.168, 0.305, 10.212], [-3.808, 3.758, 10.362], [-6.471, 8.332, 10.994], [-7.581, 5.856, 11.043], [-8.223, 9.89, 11.431], [-9.042, 7.63, 11.682], [0.208, 5.46, 11.698], [-0.46, 2.273, 11.76], [-3.822, 5.836, 11.853], [-0.215, 0.182, 12.975], [-4.733, 8.711, 13.054], [-3.541, 3.594, 13.046], [-6.644, 6.755, 13.092], [1.626, 2.239, 13.075], [-1.715, 5.568, 13.133], [0.756, 4.594, 14.132], [-1.206, 2.659, 14.15], [-7.631, 8.999, 14.214], [-9.581, 7.066, 14.251], [-4.456, 5.855, 14.305], [-2.507, 7.801, 14.329], [2.97, 3.571, 15.523], [-4.117, 2.938, 15.568], [1.024, 1.628, 15.535], [-5.416, 8.092, 15.608], [-7.336, 6.141, 15.612], [-2.187, 4.861, 15.591], [-8.312, 8.403, 16.812], [0.064, 3.887, 16.78], [-3.161, 7.122, 16.872], [-6.383, 10.337, 16.84], [-1.874, 1.95, 16.782], [-5.091, 5.186, 16.896], [2.322, 2.919, 18.09], [-0.9, 6.152, 18.129], [-7.992, 5.514, 18.18], [0.39, 0.983, 18.104], [-2.837, 4.215, 18.131], [-6.055, 7.446, 18.174], [1.346, 5.173, 19.364], [-5.746, 4.54, 19.452], [-8.954, 7.758, 19.428], [-0.589, 3.243, 19.369], [-3.809, 6.476, 19.457], [-7.023, 9.689, 19.421], [-3.491, 3.565, 20.714], [-6.705, 6.801, 20.783], [1.685, 2.28, 20.662], [-1.556, 5.497, 20.696], [-4.766, 8.74, 20.782], [-0.254, 0.343, 20.653]]}, "structure_relaxed_in_r2scan": {"lattice_angstrom": [[3.869, 3.869, 0.0], [-11.608, 7.738, 0.0], [4.875, -4.656, 36.213]], "species": ["W", "W", "W", "W", "W", "W", "W", "W", "W", "W", "W", "W", "W", "W", "W", "W", "W", "W", "P", "P", "P", "W", "P", "P", "Al", "Al", "Al", "Al", "Al", "P", "P", "P", "P", "P", "Al", "Al", "Al", "Al", "Al", "P", "P", "P", "P", "P", "Al", "Al", "Al", "Al", "Al", "P", "P", "P", "P", "P", "Al", "Al", "Al", "Al", "Al", "P", "P", "P", "P", "P", "Al", "Al", "Al", "Al", "Al", "P", "P", "P", "P", "P", "Al", "Al", "Al", "Al", "Al", "P", "P", "P", "P", "P", "Al", "Al", "Al", "Al", "Al", "P", "P", "P", "P", "P", "Al", "Al", "Al", "Al", "Al", "P", "P", "W", "P", "P", "P", "W", "W", "W", "W", "W", "W", "W", "W", "W", "W", "W", "W", "W", "W", "W", "W", "W", "W", "W", "W", "W", "W", "W", "W", "W", "W", "W", "W", "W", "W", "W", "W", "W", "W", "W", "W", "W", "W", "W", "W", "W", "W"], "cartesian_positions_angstrom": [[-6.099, 7.233, -14.307], [-8.044, 5.307, -14.284], [2.284, 2.733, -14.224], [0.342, 0.807, -14.224], [-0.934, 5.955, -14.233], [-2.873, 4.017, -14.223], [-3.85, 6.337, -12.997], [-5.783, 4.381, -12.988], [-8.998, 7.513, -12.937], [-7.049, 9.47, -12.921], [1.278, 4.968, -12.832], [-0.643, 3.02, -12.814], [-0.185, 0.194, -11.747], [-6.679, 6.583, -11.807], [-4.841, 8.457, -11.75], [1.819, 2.064, -11.739], [-3.545, 3.603, -11.715], [-1.584, 5.383, -11.698], [-4.159, 5.804, -10.599], [0.524, 5.381, -10.484], [-7.672, 9.719, -10.466], [-2.536, 7.711, -10.438], [-0.188, 2.23, -10.384], [-7.904, 5.864, -9.839], [-1.676, 5.561, -9.097], [1.852, 1.968, -9.023], [-1.842, 1.915, -8.765], [-6.061, 9.704, -8.753], [-5.818, 5.991, -8.856], [-1.904, 7.671, -7.717], [-9.749, 7.834, -7.534], [1.977, 3.811, -7.514], [-1.914, 3.876, -7.488], [-5.824, 7.788, -7.409], [-11.616, 7.745, -6.12], [-3.8, 7.742, -6.189], [-7.808, 7.735, -6.138], [0.036, 3.865, -6.143], [-3.891, 3.873, -6.199], [0.0, 1.935, -4.788], [-7.738, 5.804, -4.788], [-7.738, 9.673, -4.788], [0.0, 5.804, -4.788], [-3.869, 5.804, -4.788], [-5.804, 9.673, -3.42], [-1.935, 5.804, -3.42], [-5.804, 5.804, -3.42], [-9.673, 9.673, -3.42], [-1.935, 1.935, -3.42], [-9.673, 7.738, -2.052], [-5.804, 3.869, -2.052], [-5.804, 7.738, -2.052], [1.935, 3.869, -2.052], [-1.935, 3.869, -2.052], [-3.869, 7.738, -0.684], [0.0, 3.869, -0.684], [-3.869, 3.869, -0.684], [-7.738, 7.738, -0.684], [0.0, 0.0, -0.684], [-7.738, 5.804, 0.684], [0.0, 5.804, 0.684], [-3.869, 5.804, 0.684], [-7.738, 9.673, 0.684], [0.0, 1.935, 0.684], [-1.935, 5.804, 2.052], [-9.673, 9.673, 2.052], [-1.935, 1.935, 2.052], [-5.804, 5.804, 2.052], [-5.804, 9.673, 2.052], [-5.804, 3.869, 3.42], [1.935, 3.869, 3.42], [-1.935, 3.869, 3.42], [-5.804, 7.738, 3.42], [-9.673, 7.738, 3.42], [0.0, 3.869, 4.788], [-7.738, 7.738, 4.788], [0.0, 0.0, 4.788], [-3.869, 3.869, 4.788], [-3.869, 7.738, 4.788], [-0.018, 5.802, 6.11], [-7.724, 9.668, 6.189], [0.024, 1.927, 6.168], [-3.897, 5.806, 6.152], [-7.756, 5.817, 6.181], [-1.964, 1.946, 7.459], [-1.939, 5.788, 7.471], [-5.825, 5.761, 7.553], [-9.651, 9.61, 7.589], [-5.801, 9.763, 7.614], [1.849, 3.883, 8.795], [-5.681, 7.744, 8.821], [-2.017, 3.877, 8.839], [-1.8, 7.653, 8.897], [-9.753, 7.779, 9.122], [-0.069, 3.86, 10.097], [-3.751, 7.592, 10.16], [-0.2, 0.292, 10.233], [-3.822, 3.809, 10.366], [-6.462, 8.25, 10.947], [-7.564, 5.889, 11.024], [-8.097, 9.846, 11.478], [-9.116, 7.625, 11.664], [0.278, 5.483, 11.714], [-0.466, 2.259, 11.776], [-3.769, 5.879, 11.859], [-0.199, 0.178, 12.994], [-4.726, 8.685, 13.028], [-3.553, 3.601, 13.048], [-6.628, 6.729, 13.087], [1.633, 2.234, 13.062], [-1.688, 5.522, 13.129], [0.744, 4.593, 14.155], [-1.204, 2.664, 14.161], [-7.637, 8.995, 14.164], [-9.578, 7.057, 14.249], [-4.453, 5.839, 14.314], [-2.504, 7.776, 14.285], [2.978, 3.575, 15.518], [-4.107, 2.925, 15.566], [1.037, 1.634, 15.517], [-5.41, 8.092, 15.586], [-7.338, 6.133, 15.596], [-2.183, 4.865, 15.588], [-8.313, 8.396, 16.801], [0.073, 3.878, 16.78], [-3.152, 7.115, 16.851], [-6.39, 10.33, 16.814], [-1.863, 1.955, 16.782], [-5.097, 5.182, 16.874], [2.326, 2.921, 18.085], [-0.896, 6.154, 18.13], [-7.994, 5.507, 18.164], [0.404, 0.983, 18.106], [-2.828, 4.215, 18.131], [-6.048, 7.439, 18.151], [1.356, 5.166, 19.353], [-5.738, 4.526, 19.423], [-8.952, 7.746, 19.396], [-0.588, 3.241, 19.363], [-3.806, 6.463, 19.427], [-7.024, 9.684, 19.396], [-3.491, 3.556, 20.716], [-6.705, 6.799, 20.748], [1.699, 2.284, 20.66], [-1.544, 5.488, 20.69], [-4.762, 8.724, 20.744], [-0.237, 0.344, 20.653]]}}, {"contact_face": "(211)", "contact_strains_percent": [4.7, -0.3], "area_angstrom2": 89.8, "formula": "Al53P56W70", "electron_barrier_eV": 0.66, "hole_barrier_eV": 1.59, "interface_energy_J_per_m2": 2.05, "rough_electron_barriers_at_the_semiconductors_upper_and_lower_faces_from_the_field_in_its_middle_eV": [0.41, 0.91], "k_mesh": [6, 2, 1], "largest_force_eV_per_angstrom": 0.119, "relaxation_settled": true, "thickest_mixed_layer_angstrom": 0.5, "contact_atoms": 70, "contact_atoms_over_3.6_angstrom_from_the_semiconductors": 40, "structure_from_the_learned_potential": {"lattice_angstrom": [[3.869, 3.869, 0.0], [-11.608, 11.608, 0.0], [0.588, 2.105, 37.111]], "species": ["W", "W", "W", "W", "W", "W", "W", "W", "W", "W", "W", "W", "W", "W", "P", "W", "W", "W", "W", "W", "W", "P", "P", "P", "P", "P", "P", "Al", "Al", "Al", "Al", "Al", "Al", "P", "P", "P", "P", "P", "P", "Al", "Al", "Al", "Al", "Al", "Al", "P", "P", "P", "P", "P", "P", "Al", "Al", "Al", "Al", "Al", "Al", "P", "P", "P", "P", "P", "P", "Al", "Al", "Al", "Al", "Al", "Al", "P", "P", "P", "P", "P", "P", "Al", "Al", "Al", "Al", "Al", "Al", "P", "P", "P", "P", "P", "P", "Al", "Al", "Al", "Al", "Al", "Al", "P", "P", "P", "P", "P", "P", "Al", "Al", "Al", "Al", "Al", "Al", "P", "P", "P", "P", "P", "P", "Al", "Al", "Al", "Al", "Al", "Al", "P", "P", "P", "P", "P", "P", "P", "Al", "Al", "W", "Al", "Al", "Al", "W", "W", "W", "W", "W", "W", "W", "W", "W", "W", "W", "W", "W", "W", "W", "W", "W", "W", "W", "W", "W", "W", "W", "W", "W", "W", "W", "W", "W", "W", "W", "W", "W", "W", "W", "W", "W", "W", "W", "W", "W", "W", "W", "W", "W", "W", "W", "W", "W"], "cartesian_positions_angstrom": [[-3.055, 7.784, -14.011], [-1.44, 2.853, -13.978], [-7.51, 13.334, -13.964], [-0.283, 7.248, -13.983], [1.304, 2.275, -13.926], [-8.562, 8.866, -13.92], [-5.804, 8.333, -13.883], [-4.533, 5.751, -12.726], [-6.153, 10.71, -12.672], [-8.955, 11.295, -12.674], [1.017, 4.698, -12.635], [-3.396, 10.144, -12.628], [-1.772, 5.336, -12.651], [3.706, 4.1, -12.585], [-2.077, 7.759, -11.812], [-6.537, 13.098, -11.554], [-0.69, 2.831, -11.518], [-9.457, 13.604, -11.482], [-4.827, 8.148, -11.472], [0.493, 7.182, -11.466], [-7.658, 8.739, -11.3], [-7.587, 11.135, -10.599], [-0.35, 5.058, -10.475], [-4.012, 5.724, -10.251], [-3.876, 10.26, -10.192], [-7.722, 14.502, -10.005], [0.313, 1.267, -9.997], [-1.997, 2.114, -9.158], [-5.976, 9.542, -9.112], [-9.36, 9.525, -9.045], [-2.06, 5.788, -8.908], [-2.024, 9.712, -8.81], [-9.481, 13.579, -8.606], [-5.818, 11.522, -7.596], [1.862, 4.045, -7.565], [-1.963, 7.718, -7.54], [-9.538, 11.488, -7.518], [-1.98, 3.86, -7.528], [-5.791, 7.782, -7.485], [-3.895, 11.597, -6.177], [-7.661, 11.595, -6.129], [-3.899, 3.864, -6.152], [-3.878, 7.743, -6.137], [0.018, 0.011, -6.208], [-0.032, 3.886, -6.156], [-7.738, 9.673, -4.788], [-7.738, 13.542, -4.788], [-3.869, 5.804, -4.788], [-3.869, 9.673, -4.788], [0.0, 1.935, -4.788], [0.0, 5.804, -4.788], [-1.935, 9.673, -3.42], [-5.804, 9.673, -3.42], [1.935, 5.804, -3.42], [-1.935, 5.804, -3.42], [-5.804, 13.542, -3.42], [-9.673, 13.542, -3.42], [-5.804, 7.738, -2.052], [-5.804, 11.608, -2.052], [-1.935, 3.869, -2.052], [-1.935, 7.738, -2.052], [-9.673, 11.608, -2.052], [1.935, 3.869, -2.052], [-3.869, 3.869, -0.684], [-3.869, 7.738, -0.684], [0.0, 0.0, -0.684], [0.0, 3.869, -0.684], [-7.738, 7.738, -0.684], [-7.738, 11.608, -0.684], [-3.869, 5.804, 0.684], [-3.869, 9.673, 0.684], [0.0, 1.935, 0.684], [0.0, 5.804, 0.684], [-7.738, 9.673, 0.684], [-7.738, 13.542, 0.684], [1.935, 5.804, 2.052], [-1.935, 5.804, 2.052], [-5.804, 13.542, 2.052], [1.935, 1.935, 2.052], [-5.804, 5.804, 2.052], [-5.804, 9.673, 2.052], [-1.935, 3.869, 3.42], [-1.935, 7.738, 3.42], [-9.673, 11.608, 3.42], [1.935, 3.869, 3.42], [-5.804, 7.738, 3.42], [-5.804, 11.608, 3.42], [0.0, 0.0, 4.788], [0.0, 3.869, 4.788], [-7.738, 7.738, 4.788], [-7.738, 11.608, 4.788], [-3.869, 3.869, 4.788], [-3.869, 7.738, 4.788], [0.007, 1.936, 6.18], [-0.013, 5.786, 6.182], [-7.743, 9.684, 6.17], [-7.752, 13.547, 6.143], [-3.86, 5.792, 6.173], [-3.856, 9.683, 6.157], [-9.702, 9.745, 7.499], [-5.79, 9.713, 7.506], [-1.927, 9.668, 7.52], [1.931, 5.76, 7.529], [-9.654, 13.521, 7.537], [-1.942, 5.758, 7.561], [-5.857, 11.699, 8.841], [-5.761, 7.76, 8.863], [-1.966, 7.724, 8.913], [2.051, 3.821, 8.924], [-1.95, 3.789, 8.958], [-9.7, 11.626, 8.985], [-7.75, 7.946, 10.091], [0.094, 3.634, 10.192], [-0.064, 7.543, 10.277], [-3.881, 7.895, 10.3], [-7.728, 11.655, 10.297], [-11.575, 11.576, 10.47], [-4.042, 9.948, 11.398], [-0.165, 5.538, 11.464], [-7.645, 9.714, 11.67], [0.435, 2.138, 12.037], [-7.682, 13.246, 12.1], [-4.281, 4.612, 12.456], [-3.758, 6.841, 12.476], [-5.77, 10.496, 12.984], [-2.468, 10.069, 13.058], [3.826, 3.887, 13.062], [1.187, 4.471, 13.071], [-9.061, 11.009, 13.099], [-1.797, 5.134, 13.123], [-9.392, 13.532, 14.027], [-7.68, 8.678, 14.214], [-2.093, 7.619, 14.259], [-0.572, 2.536, 14.254], [0.627, 7.008, 14.252], [-6.601, 12.908, 14.282], [-4.867, 8.098, 14.359], [-0.794, 4.936, 15.511], [-8.033, 10.987, 15.536], [-10.787, 11.537, 15.529], [-5.218, 10.488, 15.548], [1.942, 4.346, 15.533], [-3.57, 5.497, 15.539], [-2.475, 9.954, 15.585], [0.467, 2.338, 16.766], [-8.41, 13.398, 16.776], [-6.745, 8.468, 16.797], [-3.961, 7.896, 16.802], [-2.312, 2.9, 16.784], [-1.187, 7.342, 16.792], [-5.64, 12.856, 16.827], [-4.333, 10.287, 18.079], [-5.431, 5.866, 18.082], [-7.102, 10.834, 18.082], [2.849, 4.184, 18.05], [-9.869, 11.378, 18.07], [0.094, 4.742, 18.057], [-2.67, 5.306, 18.025], [-5.81, 8.26, 19.344], [-3.034, 7.699, 19.339], [-8.584, 8.808, 19.358], [1.368, 2.162, 19.35], [-7.482, 13.225, 19.352], [-1.384, 2.721, 19.338], [-0.274, 7.138, 19.333], [-3.418, 10.095, 20.606], [-4.498, 5.668, 20.591], [-6.171, 10.649, 20.632], [-0.102, 0.135, 20.63], [-8.935, 11.192, 20.638], [1.016, 4.564, 20.623], [-1.743, 5.115, 20.608], [-4.881, 8.069, 21.863], [-2.1, 7.522, 21.881], [-7.625, 8.615, 21.912], [-9.318, 13.587, 21.908], [-6.528, 13.02, 21.935], [-0.456, 2.535, 21.935], [0.659, 6.962, 21.916]]}, "structure_relaxed_in_r2scan": {"lattice_angstrom": [[3.869, 3.869, 0.0], [-11.608, 11.608, 0.0], [0.652, 2.072, 37.067]], "species": ["W", "W", "W", "W", "W", "W", "W", "W", "W", "W", "W", "W", "W", "W", "P", "W", "W", "W", "W", "W", "W", "P", "P", "P", "P", "P", "P", "Al", "Al", "Al", "Al", "Al", "Al", "P", "P", "P", "P", "P", "P", "Al", "Al", "Al", "Al", "Al", "Al", "P", "P", "P", "P", "P", "P", "Al", "Al", "Al", "Al", "Al", "Al", "P", "P", "P", "P", "P", "P", "Al", "Al", "Al", "Al", "Al", "Al", "P", "P", "P", "P", "P", "P", "Al", "Al", "Al", "Al", "Al", "Al", "P", "P", "P", "P", "P", "P", "Al", "Al", "Al", "Al", "Al", "Al", "P", "P", "P", "P", "P", "P", "Al", "Al", "Al", "Al", "Al", "Al", "P", "P", "P", "P", "P", "P", "Al", "Al", "Al", "Al", "Al", "Al", "P", "P", "P", "P", "P", "P", "P", "Al", "Al", "W", "Al", "Al", "Al", "W", "W", "W", "W", "W", "W", "W", "W", "W", "W", "W", "W", "W", "W", "W", "W", "W", "W", "W", "W", "W", "W", "W", "W", "W", "W", "W", "W", "W", "W", "W", "W", "W", "W", "W", "W", "W", "W", "W", "W", "W", "W", "W", "W", "W", "W", "W", "W", "W"], "cartesian_positions_angstrom": [[-3.107, 7.809, -13.961], [-1.471, 2.85, -13.931], [-7.538, 13.332, -13.958], [-0.344, 7.254, -13.924], [1.292, 2.266, -13.892], [-8.597, 8.869, -13.919], [-5.858, 8.351, -13.899], [-4.586, 5.789, -12.711], [-6.227, 10.722, -12.657], [-8.993, 11.266, -12.703], [1.001, 4.673, -12.618], [-3.459, 10.184, -12.642], [-1.818, 5.347, -12.562], [3.674, 4.064, -12.549], [-2.066, 7.772, -11.754], [-6.55, 13.094, -11.538], [-0.684, 2.816, -11.489], [-9.448, 13.514, -11.45], [-4.898, 8.212, -11.49], [0.473, 7.125, -11.416], [-7.683, 8.747, -11.291], [-7.746, 11.198, -10.557], [-0.342, 5.014, -10.442], [-3.832, 5.59, -10.299], [-3.829, 10.255, -10.197], [-7.755, 14.524, -10.0], [0.291, 1.267, -9.954], [-1.997, 2.118, -9.141], [-5.944, 9.593, -9.134], [-9.426, 9.568, -9.026], [-1.985, 5.762, -8.854], [-1.926, 9.693, -8.893], [-9.504, 13.585, -8.588], [-5.811, 11.531, -7.595], [1.865, 4.048, -7.549], [-1.941, 7.734, -7.554], [-9.551, 11.499, -7.488], [-1.973, 3.846, -7.488], [-5.763, 7.772, -7.545], [-3.869, 11.592, -6.201], [-7.656, 11.598, -6.13], [-3.899, 3.865, -6.145], [-3.87, 7.745, -6.157], [0.014, 0.014, -6.198], [-0.026, 3.88, -6.147], [-7.738, 9.673, -4.788], [-7.738, 13.542, -4.788], [-3.869, 5.804, -4.788], [-3.869, 9.673, -4.788], [0.0, 1.935, -4.788], [0.0, 5.804, -4.788], [-1.935, 9.673, -3.42], [-5.804, 9.673, -3.42], [1.935, 5.804, -3.42], [-1.935, 5.804, -3.42], [-5.804, 13.542, -3.42], [-9.673, 13.542, -3.42], [-5.804, 7.738, -2.052], [-5.804, 11.608, -2.052], [-1.935, 3.869, -2.052], [-1.935, 7.738, -2.052], [-9.673, 11.608, -2.052], [1.935, 3.869, -2.052], [-3.869, 3.869, -0.684], [-3.869, 7.738, -0.684], [0.0, 0.0, -0.684], [0.0, 3.869, -0.684], [-7.738, 7.738, -0.684], [-7.738, 11.608, -0.684], [-3.869, 5.804, 0.684], [-3.869, 9.673, 0.684], [0.0, 1.935, 0.684], [0.0, 5.804, 0.684], [-7.738, 9.673, 0.684], [-7.738, 13.542, 0.684], [1.935, 5.804, 2.052], [-1.935, 5.804, 2.052], [-5.804, 13.542, 2.052], [1.935, 1.935, 2.052], [-5.804, 5.804, 2.052], [-5.804, 9.673, 2.052], [-1.935, 3.869, 3.42], [-1.935, 7.738, 3.42], [-9.673, 11.608, 3.42], [1.935, 3.869, 3.42], [-5.804, 7.738, 3.42], [-5.804, 11.608, 3.42], [0.0, 0.0, 4.788], [0.0, 3.869, 4.788], [-7.738, 7.738, 4.788], [-7.738, 11.608, 4.788], [-3.869, 3.869, 4.788], [-3.869, 7.738, 4.788], [-0.001, 1.936, 6.174], [-0.016, 5.79, 6.181], [-7.743, 9.684, 6.163], [-7.754, 13.549, 6.138], [-3.857, 5.793, 6.178], [-3.858, 9.681, 6.156], [-9.703, 9.755, 7.5], [-5.791, 9.716, 7.512], [-1.931, 9.674, 7.532], [1.924, 5.769, 7.536], [-9.662, 13.522, 7.532], [-1.938, 5.759, 7.581], [-5.862, 11.704, 8.831], [-5.771, 7.77, 8.873], [-1.965, 7.733, 8.92], [2.032, 3.826, 8.908], [-1.944, 3.787, 8.979], [-9.702, 11.634, 8.977], [-7.768, 7.948, 10.106], [0.101, 3.655, 10.222], [-0.062, 7.577, 10.306], [-3.886, 7.895, 10.316], [-7.723, 11.664, 10.299], [-11.6, 11.584, 10.447], [-4.062, 9.953, 11.415], [-0.166, 5.566, 11.48], [-7.651, 9.737, 11.658], [0.455, 2.136, 12.076], [-7.699, 13.232, 12.1], [-4.295, 4.613, 12.491], [-3.77, 6.85, 12.488], [-5.816, 10.552, 12.985], [-2.445, 10.095, 13.03], [3.774, 3.882, 13.02], [1.203, 4.49, 13.061], [-9.088, 11.02, 13.056], [-1.781, 5.102, 13.109], [-9.386, 13.535, 14.041], [-7.694, 8.672, 14.201], [-2.124, 7.613, 14.252], [-0.604, 2.559, 14.244], [0.606, 6.998, 14.229], [-6.604, 12.914, 14.263], [-4.888, 8.113, 14.348], [-0.798, 4.952, 15.512], [-8.022, 10.982, 15.492], [-10.784, 11.53, 15.486], [-5.209, 10.491, 15.549], [1.942, 4.361, 15.521], [-3.584, 5.485, 15.533], [-2.467, 9.943, 15.584], [0.466, 2.338, 16.748], [-8.409, 13.393, 16.754], [-6.745, 8.46, 16.785], [-3.959, 7.89, 16.798], [-2.31, 2.892, 16.789], [-1.186, 7.329, 16.795], [-5.641, 12.849, 16.807], [-4.324, 10.272, 18.064], [-5.423, 5.86, 18.071], [-7.096, 10.827, 18.051], [2.864, 4.177, 18.024], [-9.854, 11.376, 18.039], [0.101, 4.734, 18.048], [-2.666, 5.286, 18.029], [-5.791, 8.244, 19.322], [-3.014, 7.69, 19.335], [-8.567, 8.803, 19.327], [1.377, 2.158, 19.32], [-7.47, 13.21, 19.32], [-1.367, 2.705, 19.329], [-0.265, 7.128, 19.331], [-3.397, 10.082, 20.588], [-4.475, 5.643, 20.593], [-6.153, 10.632, 20.584], [-0.082, 0.114, 20.593], [-8.921, 11.178, 20.598], [1.03, 4.546, 20.6], [-1.73, 5.098, 20.603], [-4.862, 8.047, 21.84], [-2.077, 7.502, 21.887], [-7.609, 8.6, 21.877], [-9.294, 13.554, 21.871], [-6.515, 12.998, 21.879], [-0.428, 2.511, 21.912], [0.678, 6.931, 21.917]]}}, {"contact_face": "(110)", "contact_strains_percent": [4.4, 1.0], "area_angstrom2": 74.9, "formula": "Al40P44W61", "electron_barrier_eV": 0.6, "hole_barrier_eV": 1.66, "interface_energy_J_per_m2": 2.01, "depth_of_the_deepest_atom_whose_bonding_differs_from_the_bulks_angstrom": 3.9, "k_mesh": [6, 2, 1], "largest_force_eV_per_angstrom": 0.04, "relaxation_settled": true, "thickest_mixed_layer_angstrom": 0.5, "contact_atoms": 61, "contact_atoms_over_3.6_angstrom_from_the_semiconductors": 40, "structure_from_the_learned_potential": {"lattice_angstrom": [[3.869, 3.869, 0.0], [-11.608, 7.738, 0.0], [0.81, 1.263, 36.019]], "species": ["W", "W", "W", "W", "W", "W", "W", "W", "W", "W", "W", "W", "W", "W", "W", "W", "W", "W", "W", "W", "P", "P", "P", "P", "Al", "W", "Al", "Al", "Al", "Al", "P", "P", "P", "P", "P", "Al", "Al", "Al", "Al", "Al", "P", "P", "P", "P", "P", "Al", "Al", "Al", "Al", "Al", "P", "P", "P", "P", "P", "Al", "Al", "Al", "Al", "Al", "P", "P", "P", "P", "P", "Al", "Al", "Al", "Al", "Al", "P", "P", "P", "P", "P", "Al", "Al", "Al", "Al", "Al", "P", "P", "P", "P", "P", "Al", "Al", "Al", "Al", "Al", "P", "P", "P", "P", "P", "Al", "Al", "Al", "Al", "Al", "P", "P", "P", "P", "P", "W", "W", "W", "W", "W", "W", "W", "W", "W", "W", "W", "W", "W", "W", "W", "W", "W", "W", "W", "W", "W", "W", "W", "W", "W", "W", "W", "W", "W", "W", "W", "W", "W", "W", "W", "W", "W", "W", "W", "W"], "cartesian_positions_angstrom": [[-0.585, 2.134, -13.918], [2.535, 3.267, -13.914], [-5.227, 5.248, -13.899], [-9.888, 8.257, -13.895], [0.162, 4.821, -13.882], [-7.588, 6.737, -13.874], [-4.462, 7.912, -13.872], [-6.83, 9.418, -13.856], [-2.911, 3.674, -13.862], [-2.13, 6.373, -13.85], [1.083, 2.672, -11.802], [-2.184, 1.507, -11.742], [0.129, 0.076, -11.742], [-6.739, 4.671, -11.746], [-4.44, 3.186, -11.732], [-8.371, 8.772, -11.656], [-5.91, 7.318, -11.633], [-1.269, 4.214, -11.619], [-5.412, 9.937, -11.611], [-3.603, 5.749, -11.607], [-0.445, 2.092, -10.088], [-7.355, 10.167, -9.934], [-0.027, 5.558, -9.936], [-7.515, 6.444, -9.993], [-5.254, 5.158, -9.559], [-4.068, 7.7, -9.644], [-2.305, 5.504, -9.181], [-9.652, 9.629, -9.192], [-5.574, 9.76, -8.556], [-2.095, 1.822, -8.492], [-2.034, 7.586, -7.743], [-5.685, 7.653, -7.567], [1.93, 3.653, -7.478], [-2.069, 3.888, -7.444], [-9.62, 7.916, -7.479], [-11.589, 7.732, -6.142], [-3.839, 7.744, -6.154], [-7.664, 7.764, -6.174], [-0.041, 3.852, -6.147], [-4.003, 3.858, -6.151], [0.0, 1.935, -4.788], [-7.738, 5.804, -4.788], [-7.738, 9.673, -4.788], [0.0, 5.804, -4.788], [-3.869, 5.804, -4.788], [-5.804, 9.673, -3.42], [-1.935, 5.804, -3.42], [-5.804, 5.804, -3.42], [-9.673, 9.673, -3.42], [-1.935, 1.935, -3.42], [-9.673, 7.738, -2.052], [-5.804, 3.869, -2.052], [-5.804, 7.738, -2.052], [1.935, 3.869, -2.052], [-1.935, 3.869, -2.052], [-3.869, 7.738, -0.684], [0.0, 3.869, -0.684], [-3.869, 3.869, -0.684], [-7.738, 7.738, -0.684], [0.0, 0.0, -0.684], [-7.738, 5.804, 0.684], [0.0, 5.804, 0.684], [-3.869, 5.804, 0.684], [-7.738, 9.673, 0.684], [0.0, 1.935, 0.684], [-1.935, 5.804, 2.052], [-9.673, 9.673, 2.052], [-1.935, 1.935, 2.052], [-5.804, 5.804, 2.052], [-5.804, 9.673, 2.052], [-5.804, 3.869, 3.42], [1.935, 3.869, 3.42], [-1.935, 3.869, 3.42], [-5.804, 7.738, 3.42], [-9.673, 7.738, 3.42], [0.0, 3.869, 4.788], [-7.738, 7.738, 4.788], [0.0, 0.0, 4.788], [-3.869, 3.869, 4.788], [-3.869, 7.738, 4.788], [-0.072, 5.802, 6.183], [-7.682, 9.678, 6.165], [-0.005, 1.943, 6.118], [-3.918, 5.782, 6.197], [-7.67, 5.811, 6.173], [1.945, 1.999, 7.432], [-1.952, 1.913, 7.435], [-5.712, 9.651, 7.52], [-2.024, 5.788, 7.588], [-5.804, 5.795, 7.659], [-9.628, 7.815, 8.745], [-1.948, 3.745, 8.882], [1.93, 3.908, 8.869], [-5.618, 7.79, 9.022], [-2.156, 7.686, 9.037], [-7.674, 8.099, 10.032], [-3.978, 3.519, 10.081], [0.072, 0.101, 10.097], [-0.003, 3.743, 10.233], [-3.916, 7.769, 10.858], [0.667, 1.864, 11.542], [-3.78, 5.214, 11.591], [-8.106, 6.506, 11.601], [-7.535, 9.926, 11.635], [-0.421, 5.581, 11.685], [-6.802, 7.993, 13.292], [-5.12, 3.768, 13.314], [0.18, 3.479, 13.317], [-0.56, 0.601, 13.328], [-9.203, 9.531, 13.342], [-9.816, 6.831, 13.354], [-2.114, 4.918, 13.374], [-4.471, 6.547, 13.411], [-7.448, 5.176, 13.41], [-2.756, 2.242, 13.475], [-8.268, 7.434, 15.512], [0.94, 1.216, 15.531], [-3.67, 4.356, 15.552], [1.769, 3.93, 15.535], [-5.211, 8.605, 15.544], [-2.855, 7.033, 15.557], [-7.538, 10.117, 15.548], [-0.515, 5.528, 15.564], [-5.968, 5.888, 15.563], [-1.276, 2.821, 15.568], [-5.196, 3.766, 17.747], [-2.096, 4.931, 17.755], [-7.531, 5.306, 17.739], [-4.42, 6.474, 17.747], [-9.852, 6.848, 17.735], [-6.752, 8.009, 17.736], [-0.559, 0.655, 17.728], [-9.071, 9.546, 17.729], [-2.867, 2.222, 17.746], [0.227, 3.374, 17.731], [-2.873, 7.058, 19.954], [-3.642, 4.35, 19.951], [-5.209, 8.599, 19.941], [-5.969, 5.889, 19.948], [-7.525, 10.132, 19.938], [-8.298, 7.422, 19.945], [1.77, 3.954, 19.926], [0.998, 1.236, 19.936], [-0.554, 5.515, 19.943], [-1.324, 2.8, 19.935]]}, "structure_relaxed_in_r2scan": {"lattice_angstrom": [[3.869, 3.869, 0.0], [-11.608, 7.738, 0.0], [0.807, 1.242, 35.98]], "species": ["W", "W", "W", "W", "W", "W", "W", "W", "W", "W", "W", "W", "W", "W", "W", "W", "W", "W", "W", "W", "P", "P", "P", "P", "Al", "W", "Al", "Al", "Al", "Al", "P", "P", "P", "P", "P", "Al", "Al", "Al", "Al", "Al", "P", "P", "P", "P", "P", "Al", "Al", "Al", "Al", "Al", "P", "P", "P", "P", "P", "Al", "Al", "Al", "Al", "Al", "P", "P", "P", "P", "P", "Al", "Al", "Al", "Al", "Al", "P", "P", "P", "P", "P", "Al", "Al", "Al", "Al", "Al", "P", "P", "P", "P", "P", "Al", "Al", "Al", "Al", "Al", "P", "P", "P", "P", "P", "Al", "Al", "Al", "Al", "Al", "P", "P", "P", "P", "P", "W", "W", "W", "W", "W", "W", "W", "W", "W", "W", "W", "W", "W", "W", "W", "W", "W", "W", "W", "W", "W", "W", "W", "W", "W", "W", "W", "W", "W", "W", "W", "W", "W", "W", "W", "W", "W", "W", "W", "W"], "cartesian_positions_angstrom": [[-0.578, 2.164, -13.908], [2.54, 3.285, -13.895], [-5.205, 5.278, -13.889], [-9.881, 8.279, -13.867], [0.178, 4.854, -13.863], [-7.573, 6.765, -13.855], [-4.456, 7.947, -13.858], [-6.805, 9.45, -13.84], [-2.893, 3.69, -13.867], [-2.12, 6.397, -13.848], [1.055, 2.694, -11.772], [-2.15, 1.556, -11.729], [0.125, 0.087, -11.742], [-6.749, 4.66, -11.719], [-4.422, 3.225, -11.746], [-8.36, 8.844, -11.659], [-5.932, 7.321, -11.622], [-1.281, 4.276, -11.624], [-5.335, 9.96, -11.588], [-3.613, 5.79, -11.628], [-0.405, 2.049, -10.042], [-7.318, 10.174, -9.934], [-0.026, 5.595, -9.95], [-7.484, 6.443, -9.916], [-5.243, 5.225, -9.521], [-3.997, 7.743, -9.547], [-2.312, 5.534, -9.194], [-9.618, 9.659, -9.172], [-5.573, 9.724, -8.539], [-2.095, 1.842, -8.497], [-1.999, 7.59, -7.716], [-5.697, 7.614, -7.549], [1.931, 3.675, -7.469], [-2.056, 3.909, -7.452], [-9.605, 7.907, -7.482], [-11.578, 7.734, -6.153], [-3.836, 7.748, -6.16], [-7.651, 7.767, -6.18], [-0.042, 3.854, -6.153], [-3.982, 3.858, -6.158], [0.0, 1.935, -4.788], [-7.738, 5.804, -4.788], [-7.738, 9.673, -4.788], [0.0, 5.804, -4.788], [-3.869, 5.804, -4.788], [-5.804, 9.673, -3.42], [-1.935, 5.804, -3.42], [-5.804, 5.804, -3.42], [-9.673, 9.673, -3.42], [-1.935, 1.935, -3.42], [-9.673, 7.738, -2.052], [-5.804, 3.869, -2.052], [-5.804, 7.738, -2.052], [1.935, 3.869, -2.052], [-1.935, 3.869, -2.052], [-3.869, 7.738, -0.684], [0.0, 3.869, -0.684], [-3.869, 3.869, -0.684], [-7.738, 7.738, -0.684], [0.0, 0.0, -0.684], [-7.738, 5.804, 0.684], [0.0, 5.804, 0.684], [-3.869, 5.804, 0.684], [-7.738, 9.673, 0.684], [0.0, 1.935, 0.684], [-1.935, 5.804, 2.052], [-9.673, 9.673, 2.052], [-1.935, 1.935, 2.052], [-5.804, 5.804, 2.052], [-5.804, 9.673, 2.052], [-5.804, 3.869, 3.42], [1.935, 3.869, 3.42], [-1.935, 3.869, 3.42], [-5.804, 7.738, 3.42], [-9.673, 7.738, 3.42], [0.0, 3.869, 4.788], [-7.738, 7.738, 4.788], [0.0, 0.0, 4.788], [-3.869, 3.869, 4.788], [-3.869, 7.738, 4.788], [-0.07, 5.8, 6.176], [-7.681, 9.679, 6.16], [-0.002, 1.942, 6.118], [-3.913, 5.781, 6.184], [-7.672, 5.811, 6.163], [1.948, 1.999, 7.444], [-1.951, 1.916, 7.443], [-5.711, 9.647, 7.526], [-2.023, 5.786, 7.591], [-5.8, 5.788, 7.652], [-9.63, 7.813, 8.752], [-1.952, 3.747, 8.888], [1.934, 3.91, 8.874], [-5.61, 7.777, 9.008], [-2.154, 7.686, 9.022], [-7.66, 8.061, 10.029], [-3.986, 3.531, 10.086], [0.07, 0.106, 10.119], [-0.005, 3.734, 10.247], [-3.907, 7.758, 10.881], [0.67, 1.86, 11.559], [-3.799, 5.223, 11.596], [-8.108, 6.514, 11.629], [-7.508, 9.892, 11.598], [-0.429, 5.594, 11.661], [-6.849, 7.979, 13.305], [-5.105, 3.802, 13.325], [0.182, 3.48, 13.335], [-0.554, 0.644, 13.356], [-9.171, 9.607, 13.338], [-9.86, 6.803, 13.359], [-2.11, 4.945, 13.365], [-4.464, 6.556, 13.422], [-7.478, 5.164, 13.423], [-2.797, 2.218, 13.478], [-8.291, 7.456, 15.512], [0.953, 1.232, 15.522], [-3.659, 4.358, 15.548], [1.767, 3.935, 15.534], [-5.219, 8.627, 15.539], [-2.861, 7.02, 15.552], [-7.535, 10.132, 15.56], [-0.527, 5.52, 15.568], [-5.978, 5.899, 15.536], [-1.289, 2.828, 15.551], [-5.195, 3.786, 17.725], [-2.098, 4.927, 17.741], [-7.529, 5.312, 17.722], [-4.425, 6.489, 17.735], [-9.85, 6.868, 17.726], [-6.75, 8.01, 17.73], [-0.557, 0.669, 17.719], [-9.072, 9.556, 17.727], [-2.871, 2.225, 17.739], [0.228, 3.377, 17.73], [-2.873, 7.067, 19.93], [-3.646, 4.362, 19.932], [-5.211, 8.61, 19.925], [-5.969, 5.892, 19.935], [-7.518, 10.139, 19.917], [-8.297, 7.424, 19.933], [1.776, 3.962, 19.917], [1.003, 1.246, 19.929], [-0.548, 5.525, 19.916], [-1.324, 2.798, 19.927]]}}], "notes_on_the_results": {"notes": ["in cells 1, 2 and 4 the two interfaces together are rich in the semiconductor's anions, as the search could choose among a face's endings and add atoms; a real contact with fewer to draw on could have another barrier", "the search could add or remove atoms at the chemical potentials given, as if from a reservoir, and the interface energy includes what that gained; had the two crystals been their only source, with pure elements left over, the same cells would give 2.37 J/m², or less if those elements reacted in turn"]}, "run_times": ["structure search with the learned potential PET-MAD, 7 runs (93 to 179 atoms): 267 to 723 s each on 16 vCPUs (AMD EPYC, Intel Xeon).", "r²SCAN relaxation in our DFT code, 4 runs (93 to 179 atoms): 88 to 435 s each on 16 vCPUs (AMD EPYC, Intel Xeon).", "r²SCAN single point in our DFT code (93 atoms): 386 s on 16 vCPUs (AMD EPYC).", "r²SCAN single point in our DFT code, 3 runs (145 to 179 atoms): 152 to 238 s each on 16 vCPUs (AMD EPYC)."]}